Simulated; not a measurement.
{"formula": "Cs3Bi2NpS6", "space_group": "C2/m", "property": "effective masses", "method": {"name": "r²SCAN+rVV10 without spin–orbit coupling or phonons, as the bare bands' conductivity masses, averaged over each edge's carriers at 300 K", "program": "The DFT code and BoltzTraP2 26.3.1"}, "notes": ["A carrier's mass is the harmonic mean over directions.", "The distance to the next band is the least at one k-point, among the states within 0.1 eV of the edge.", "The moments are held in their order, which a real crystal may have lost at 300 K. Another order, even of nearly the same energy, can halve or double a heavy mass.", "Values are capped at 50 mₑ. A heavier mass is only rough, and the interpolation's noise can make it far too light.", "In reality an actinide's 5f bands are much changed by spin–orbit coupling and by correlation, which are left out, so the figures for any edge that is made of them are only a rough guide.", "The remaining notes are on the crystal's structure and ground state.", "A partly filled 5f shell has several states in r²SCAN, and a calculation can end in one that is up to 0.1 eV per atom above the lowest, with another gap and another ranking of the magnetic orders.", "The ground state's moments on neptunium are the spins alone, without the orbital moments that spin–orbit coupling brings. The real moments on neptunium, and their order, may be quite different, or they may vanish.", "r²SCAN puts the filled 5f levels of neptunium too high and the empty ones too low, so the real gap may be much wider than r²SCAN's.", "The ground state's two gaps alone don't show whether spin–orbit coupling has inverted the bands.", "With spin–orbit coupling a gap in r²SCAN+rVV10 is usually too narrow, unless the bands are inverted, so it needn't be nearer the real one than the gap without.", "r²SCAN+rVV10 can choose the wrong magnetic order, or give one to a crystal that really has none."], "caution": "Some of these results are doubtful; see the notes after them.", "structure": {"cell": {"a": 7.223, "b": 12.509, "c": 8.389, "beta": 106.67}, "sites": [["Cs", "2a", 0, 0, 0], ["Cs", "4g", 0, 0.3324, 0], ["Bi", "4h", 0, 0.1665, 0.5], ["Np", "2d", 0, 0.5, 0.5], ["S", "4i", 0.2316, 0, 0.6902], ["S", "8j", 0.2292, 0.3342, 0.6899]], "relaxed_in": "r²SCAN+rVV10", "starting_structure": "a calculated one from the Alexandria database"}, "values": {"electron_mass_mₑ": 0.78, "electron_masses_by_direction_mₑ": {"at 5° from a": 0.51, "along b": 0.59, "at 5° from the normal to the ab plane": 4.4}, "electron_density_of_states_mass_mₑ": 1.0, "effective_density_of_conduction_states_at_300_K_per_cm3": 2.5e+19, "distance_to_the_next_conduction_band_of_its_spin_eV": 0.42, "hole_mass_mₑ": "over 50", "hole_masses_by_direction_mₑ": {"at 16° from [101]": "over 50", "along b": "over 50", "at 7° from [10−1]": "over 50"}, "hole_density_of_states_mass_mₑ": 17, "effective_density_of_valence_states_at_300_K_per_cm3": 1.7e+21, "distance_to_the_next_valence_band_of_its_spin_eV": 0.12}, "ground_state": {"method": "r²SCAN+rVV10", "program": "dft", "energy_above_hull_meV_per_atom": 0, "magnetic_order": "antiferromagnetic"}, "notes_on_the_results": {"notes": ["Spin–orbit coupling, which is left out, takes much of r²SCAN+rVV10's gap, so the real masses may be far from these, and even several times lighter.", "Holes: 120 mₑ at 16° from [101], 320 along b and 770 at 7° from [10−1], with a harmonic mean of 230. Their density-of-states mass, with all bands and valleys, is 16.6 mₑ. At the edge's own wavevector, the next band of its spin lies 0.13 eV lower. Among the states within 0.1 eV of the edge, that vertical distance falls to about 0.12 eV.", "The gap of these bands, 1.07 eV, is well under HSE06's, 2.02, so their edges may be other states than the real ones, or have other shapes.", "The magnetic cell is twice as large as the crystal's primitive cell. That folds the bands, so the next band can be the same one, brought from another wavevector."], "on_the_method": {"known_error": "We have no test on magnets or on bands as narrow as its holes', whose masses depend strongly on the functional, and whose real carriers often hop as small polarons."}}, "run_times": {"this_property": ["r²SCAN+rVV10 single point with band energies, 5 runs (24 atoms, 60 k-points, spin-polarised): from 2.2 min (bands at 27 k-points) to 21 min (bands at 248 k-points) on 16 vCPUs (Intel Xeon), summing to 45 min.", "BoltzTraP2, band interpolation and Boltzmann transport (24 atoms, 12 bands, 371 irreducible k-points): 4 s on 4 vCPUs (Intel Xeon).", "Together these used 12 vCPU-hours."]}}